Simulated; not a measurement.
{"formula": "BaMn2Bi2", "space_group": "I4/mmm", "property": "lattice thermal conductivity", "of": {"temperature_K": 300}, "method": {"name": "the phonons' Boltzmann equation with three-phonon, four-phonon and isotope scattering but none by spins, and wave-like tunnelling between branches, on forces from r²SCAN+rVV10", "program": "The DFT code, phono3py 4.13 and FourPhonon 1.3, with our own scripts for the force constants", "known_error": "In our test of r²SCAN near 300 K on 44 crystals that are bonded in three dimensions, it lay typically 13% above single crystals' measured values and 50% above polycrystals', and one in ten was off by a factor of 2. None of those was a metal or a magnet, or held hydrogen."}, "notes": ["The crystal is taken as perfectly ordered, and any mixing of its elements on one kind of site, as in a solid solution, would usually lower the conductivity, and greatly if their masses differ widely.", "The conductivity is a mean over directions, for the perfect lattice as it is at 0 K, whether or not that survives to this temperature.", "The forces are those of the antiferromagnetic state that was calculated, at 0 K. Heat that the spins carry is left out, and so is their scattering of phonons. That scattering would lower the lattice's part, above all where the spins are disordered. In our test at 300 K, MnF₂, MnO and MnTe, and NiO and Fe₂O₃ with a U, came out at 0.7 to 1.4 times their measured conductivities, but Cr₂O₃ at 3.4 times.", "The strongest bonds set the cubic forces' share, which says little of a loosely held atom.", "The carriers' medians are weighted by the heat that each mode carries, and that of the free path needn't be the product of the other two. These medians follow whichever modes still carry the heat, so more scattering can raise them.", "Branches are counted from the lowest at each wavevector.", "The phonons' mesh has 2,890 wavevectors, and a listed mode's share of the heat is that of all its equivalent wavevectors together. The modes nearest Γ also stand for the longer waves that the mesh misses, so their shares, and those of the lowest frequencies, depend on the mesh. The four-phonon rates are sampled at random, so the lifetime and share of a mode that is scattered mostly that way can be far off.", "Tunnelling between branches is in the conductivity, and is left out of the shares of the heat and of the medians.", "The heat capacity and the diffusivity too are the vibrations' alone.", "Wavevectors q are in the reciprocal axes of the conventional cell.", "The vibrations are calculated without spin–orbit coupling, which can shift them with such heavy atoms.", "The remaining notes are on the crystal's structure and ground state.", "The ground state's two gaps alone don't show whether spin–orbit coupling has inverted the bands.", "Without spin–orbit coupling, the gap in r²SCAN+rVV10 of a compound of Pb, Bi or Po can be far wider than the real one, as it is in PbTe and Bi₂Te₃.", "With spin–orbit coupling a gap in r²SCAN+rVV10 is usually too narrow, unless the bands are inverted, so it needn't be nearer the real one than the gap without.", "r²SCAN+rVV10 can choose the wrong magnetic order, or give one to a crystal that really has none."], "caution": "Some of these results are doubtful; see the notes after them.", "values": {"conductivity_W_per_m_K": 1.7, "conductivity_by_axis_W_per_m_K": {"a": 1.9, "b": 1.9, "c": 1.1}, "isotopically_pure_conductivity_W_per_m_K": 1.7, "conductivity_in_100_nm_grains_W_per_m_K": 1.2, "conductivity_by_axis_within_one_100_nm_grain_W_per_m_K": {"a": 1.4, "b": 1.4, "c": 0.84}, "frequency_below_which_heat_is_carried_in_100_nm_grains_cm-1": {"50%": 45, "90%": 96}, "percent_of_heat_by_the_lowest_three_branches_in_100_nm_grains": 57, "lattice_thermal_diffusivity_mm2_per_s": 1.2, "isochoric_heat_capacity_MJ_per_m3_K": 1.38, "heat_carriers": {"median_free_path_nm": 12, "median_speed_km_per_s": 1.3, "median_lifetime_ps": 10, "percent_of_heat_capacity_that_carries_half_the_heat": 2.3}, "frequency_below_which_heat_is_carried_cm-1": {"50%": 36, "90%": 82}, "percent_of_heat_by_frequency_cm-1": {"0 to 20": 30, "20 to 40": 26, "40 to 60": 23, "60 to 80": 10, "80 to 100": 4, "100 to 120": 0, "120 to 140": 0, "140 to 160": 3, "over 160": 4}, "percent_of_heat_by_branch": {"1": 18, "2": 24, "3": 26, "4": 6, "5": 8, "6": 4, "7 to 15": 14}, "modes_that_carry_the_most_heat": [{"branch": 3, "at": "q = (1/17, 0, 0)", "equivalent_wavevectors": 4, "frequency_cm-1": 14, "speed_km_per_s": 3.1, "lifetime_ps": 170, "percent_of_heat": 7.0}, {"branch": 2, "at": "q = (1/17, 1/17, 0)", "equivalent_wavevectors": 4, "frequency_cm-1": 13, "speed_km_per_s": 1.9, "lifetime_ps": 330, "percent_of_heat": 4.7}, {"branch": 1, "at": "q = (1/17, 0, 1/5)", "equivalent_wavevectors": 8, "frequency_cm-1": 9, "speed_km_per_s": 1.5, "lifetime_ps": 210, "percent_of_heat": 3.6}, {"branch": 3, "at": "q = (0, 0, 1/5)", "equivalent_wavevectors": 2, "frequency_cm-1": 12, "speed_km_per_s": 2.7, "lifetime_ps": 93, "percent_of_heat": 1.6}, {"branch": 3, "at": "q = (1/17, 0, 1/5)", "equivalent_wavevectors": 8, "frequency_cm-1": 18, "speed_km_per_s": 2.9, "lifetime_ps": 21, "percent_of_heat": 1.4}, {"branch": 2, "at": "q = (1/17, 1/17, 1/5)", "equivalent_wavevectors": 8, "frequency_cm-1": 14, "speed_km_per_s": 1.8, "lifetime_ps": 47, "percent_of_heat": 1.1}, {"branch": 3, "at": "q = (2/17, 0, 0)", "equivalent_wavevectors": 4, "frequency_cm-1": 27, "speed_km_per_s": 2.9, "lifetime_ps": 39, "percent_of_heat": 1.0}, {"branch": 3, "at": "q = (1/17, 1/17, 0)", "equivalent_wavevectors": 4, "frequency_cm-1": 18, "speed_km_per_s": 2.8, "lifetime_ps": 33, "percent_of_heat": 1.0}], "heat_capacity_weighted_anharmonic_linewidth_percent_of_frequency": 1.7, "cubic_forces_at_classical_thermal_displacements_percent_of_harmonic": 23, "four_phonon_percent_of_heat_carrying_phonons_scattering": 17, "tunnelling_percent_of_conductivity": 3}, "structure": {"cell": {"a": 4.479, "c": 14.611}, "sites": [["Ba", "2a", 0, 0, 0], ["Mn", "4d", 0, 0.5, 0.25], ["Bi", "4e", 0, 0, 0.3679]], "relaxed_in": "r²SCAN+rVV10", "starting_structure": "a calculated one from the Materials Project"}, "ground_state": {"method": "r²SCAN+rVV10", "program": "dft", "energy_above_hull_meV_per_atom": 0, "magnetic_order": "antiferromagnetic"}, "notes_on_the_results": {"notes": ["The force constants were fitted to the forces in 102 randomly displaced supercells, without the long-range forces of Born charges, which couldn't be calculated.", "The conductivity would be 28% higher without four-phonon scattering, and 1% lower in the relaxation-time approximation.", "Our own correction for the longest sound waves, which phono3py's mesh samples poorly, gives 9% of the conductivity.", "The grains' walls are taken to scatter every phonon. The conductivity in grains includes 0.06 W/(m K) of tunnelling, which was calculated again with the walls' scattering added to the modes' widths. The values by axis within one grain include tunnelling.", "Tunnelling isn't calculated again for the mean values without four-phonon scattering and with one isotope of each element, but is held at 0.06 W/(m K).", "By the fitted force constants, the lowest optical mode at Γ is 58 cm⁻¹, moving the atoms mostly perpendicular to c, with 84% of its kinetic energy on Bi and 16% on Mn; and the lowest mode of the waves that double the cell, at the zone-boundary point q = (0, 0, 1), is 29 cm⁻¹, moving the atoms mostly perpendicular to c, with 77% of its kinetic energy on Bi and 23% on Mn. Under 40 cm⁻¹ the fit can be off by tens of cm⁻¹, and can hide a weak instability. A mode can be low because its atoms are heavy, so these shares needn't show which atom is held most loosely.", "A separate calculation of its harmonic spectrum, by frozen waves, found no imaginary mode at its own wavevectors."]}, "run_times": {"this_property": ["Drawing of randomly displaced supercells: 1 s on 4 vCPUs (AMD EPYC).", "r²SCAN+rVV10 single point, 106 runs (spin-polarised): from 17 s (20 atoms, 3×3×3 k-mesh) to 1.9 min (30 atoms, 60 k-points) on 16 vCPUs (AMD EPYC), summing to 73 min.", "PBEsol+U single point, 6 runs (5 atoms, spin-polarised): from 6 s (32 k-points, light settings) to 18 s (256 k-points) on 4 vCPUs (AMD EPYC), summing to 65 s.", "PBEsol+U search for the lowest filling of the orbitals, 2 runs (5 atoms, 25 k-points, spin-polarised, light settings): 4 to 5 s each on 4 vCPUs (AMD EPYC).", "PBEsol+U relaxation (5 atoms, 147 k-points, spin-polarised, 5 steps): 20 s on 4 vCPUs (AMD EPYC).", "PBEsol+U single point with band energies, 2 runs (5 atoms, 243 k-points, spin-polarised): 15 s (bands at 6 k-points) and 35 s (bands at 88 k-points) on 4 vCPUs (AMD EPYC).", "phono3py and FourPhonon, phonon Boltzmann transport with three-phonon scattering and randomly sampled four-phonon processes, after a fit of force constants to given forces (5 atoms, 2,890 three-phonon q-points): 2.4 min on 16 vCPUs (Intel Xeon).", "Together these used 20 vCPU-hours."]}}